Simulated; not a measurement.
{"title": "Diffusion of Mn through NbSi₂, by Nb vacancies", "series": ["Guests in NbSi₂, on the Nb site", "Mn in silicides, on a metal's site"], "method": "Plane-wave PAW DFT in our DFT code, in a neutral periodic cell of the ideal crystal, of fixed size, at 0 K, with no zero-point energy or spin–orbit coupling. The learned potential PET-OMat-S 1.0 proposed starting structures, and gives none of the values. r²SCAN relaxed them with quicker settings: a 2×2×2 k-mesh, a smearing of 0.2 eV, coarser grids, larger cores for a host's late metals, and plane waves that fade out around 390 eV. r²SCAN's energies are single points at those structures, on a 5×5×5 mesh (interpolated from a coarser one) with that cutoff at 510 eV and a search for lower electronic and magnetic states, and are extrapolated from a smearing of 0.1 eV to none. PBEsol, RPBE and optB86b-vdW gave single points on the coarse mesh, with spin only where r²SCAN has moments and with those structures stretched to each one's own lattice, and take r²SCAN's correction for the mesh.", "search": "The potential found 15 forms and tried 108 paths between them. r²SCAN then made 23 relaxations, screened the saddles that could matter by single points, and made 16 climbing-image elastic bands, from bent starts. No saddle's vibrations were calculated. The search allows one vacancy, within 5.9 Å of the guest, and at most one host atom on a wrong site, so it leaves out clusters of vacancies. This is diffusion through the perfect lattice, while in a real film grain boundaries are often much faster.", "definitions": "The migration barrier is the highest saddle of the lowest path found on which the guest can travel without end, over the defect's lowest form. The pair has to travel as a whole, so the vacancy must also get round the guest, or leave it and come back. A binding energy is positive where the two attract. The activation energies are the highest saddle over the lone guest on its site, with and without the cost of making the vacancy, and hold at low temperature while few guests are paired. But where a vacancy costs less than the binding energy, most guests on these sites are paired in equilibrium, so the one with equilibrium vacancies counts from the pair, and equals the migration barrier. Clusters aren't allowed for. A guest that prefers another sort of site has to pay that difference too. A removed host atom goes to a reservoir at either of two limits. Each is where the host meets that pure element (body-centred cubic Nb; diamond-cubic Si) or, if that comes first, where the other element's vacancies cost nothing. Each method has its own limits, which are named as in r²SCAN. These are outer bounds, which ignore antisites, the host's other compounds and any that the guest would form. A relaxation volume is by how much the defect would swell the crystal at a fixed shape (which the bulk modulus also assumes), and directions are on the conventional cell's three axes.", "known_errors": "Against measurements, the main method's activation energies with equilibrium vacancies, taken at a pure element's chemical potential or midway between the two and not at these records' narrower limits, were 51% off on average (2.25 eV, and at worst 101% too high, for Mo in MoSi₂) for 10 cases in TiC, ZrC, NbC, NiAl, MoSi₂, TiSi₂, CoSi₂ and TiN, and 9 were too high. That misses our mark for the values. The other functionals erred alike. The cell's size and the search's limits explain a part. The rest, which wasn't tested, is probably that real samples are off stoichiometry, and diffuse by clusters of defects or along boundaries. So diffusion in a real film may be many decades faster. The barrier wasn't checked apart from the other terms. In tests, a final mesh 1.6 times as dense moved 9 barriers by 0.01 eV on average (0.4% of their size, and 0.03 eV at most), and 21 vacancies' formation energies by 0.03 eV on average (1.4% of their size, and 0.13 eV at most). Cells of twice the size moved 14 barriers by 0.09 eV on average (3.0% of their size, and 0.39 eV at most), and 12 vacancies' formation energies by 0.07 eV on average (2.3% of their size, and 0.29 eV at most). VASP in our DFT code's place moved 7 barriers by 0.01 eV on average (0.3% of their size, and 0.02 eV at most), and 4 vacancies' formation energies by 0.01 eV on average (0.3% of their size, and 0.02 eV at most). The search can miss a lower path or form. Of 53 routes that a test searched again, twice as hard and with other potentials, 4 ended with a saddle or a resting form over 0.1 eV lower, and 2 with one that much higher, by up to 23% of the barrier. Binding energies are less sure in proportion. The denser mesh moved 7 of them by 0.03 eV on average (9% of their size, and 0.06 eV at most), and the larger cells moved 10 by 0.04 eV (10%, and 0.14 eV at most).", "doubts": ["Some of these results are doubtful; see the notes after them."], "host": {"name": "NbSi₂", "structure": "CrSi₂ type", "space_group": "P6_222 (180)", "r²SCAN lattice constants, Å": [4.795, 4.795, 6.582], "r²SCAN bulk modulus, GPa": 185, "supercell": "162 sites, at least 13.16 Å from their images", "formation energy, eV per atom": {"r²SCAN": -0.53, "PBEsol": -0.66, "RPBE": -0.53, "optB86b-vdW": -0.53}, "r²SCAN mean Bader charges, e": {"Nb": 0.9, "Si": -0.45}, "r²SCAN chemical potentials, in eV from the pure elements'": {"Nb-rich": {"Nb": 0.0, "Si": -0.8}, "Si-rich": {"Nb": -1.6, "Si": 0.0}}}, "values": {"migration barrier, eV": {"r²SCAN": 4.71, "PBEsol": 4.97, "RPBE": 4.61, "optB86b-vdW": 4.74}, "vacancy's formation energy, eV": {"against pure Nb": {"r²SCAN": 3.97, "PBEsol": 3.84, "RPBE": 3.58, "optB86b-vdW": 3.65}, "Nb-rich": {"r²SCAN": 3.97, "PBEsol": 3.84, "RPBE": 3.58, "optB86b-vdW": 3.65}, "Si-rich": {"r²SCAN": 2.36, "PBEsol": 1.87, "RPBE": 2.0, "optB86b-vdW": 2.05}}, "activation energy with equilibrium vacancies, eV": {"Nb-rich": {"r²SCAN": 8.53, "PBEsol": 8.46, "RPBE": 7.94, "optB86b-vdW": 8.08}, "Si-rich": {"r²SCAN": 6.92, "PBEsol": 6.49, "RPBE": 6.36, "optB86b-vdW": 6.48}}, "binding energy of the lowest pair, eV": {"r²SCAN": 0.15, "PBEsol": 0.35, "RPBE": 0.25, "optB86b-vdW": 0.32}, "activation energy at a fixed concentration of vacancies, eV": {"r²SCAN": 4.56, "PBEsol": 4.62, "RPBE": 4.36, "optB86b-vdW": 4.43}, "r²SCAN binding energy of a pair 4.7 Å apart, partly with the quicker settings, eV": 0.0, "the path's highest hop that moves the guest": {"in which": "the guest moves 4.86 Å", "its top over the lowest pair, eV": {"r²SCAN": 4.28, "PBEsol": 4.52, "RPBE": 4.1, "optB86b-vdW": 4.15}}, "directions": "That barrier is for travel in all three dimensions.", "agreement": "r²SCAN, PBEsol, RPBE and optB86b-vdW put the migration barrier from 4.61 to 4.97 eV, a spread of 8% of r²SCAN's value."}, "rates": {"about": "Each is log₁₀ of a rate in s⁻¹, as ν exp(−E/kT) with that functional's energy. ν is 4.8 THz, the frequency in a sine-shaped well of the limiting hop's r²SCAN height, length and mass. That leaves out the entropy and the number of equivalent hops, which can add two or more decades, and an error of 0.1 eV is 0.75 decades at 400 °C.", "one pair's passages over the highest saddle": {"100 °C": {"r²SCAN": -51.0, "PBEsol": -54.4, "RPBE": -49.6, "optB86b-vdW": -51.4}, "400 °C": {"r²SCAN": -22.6, "PBEsol": -24.5, "RPBE": -21.8, "optB86b-vdW": -22.8}, "800 °C": {"r²SCAN": -9.4, "PBEsol": -10.7, "RPBE": -9.0, "optB86b-vdW": -9.6}}}, "the lowest form, in r²SCAN": {"form": "The guest is on a site of Nb, 0.04 Å from its centre. Empty site: Nb (3.3 Å from the guest).", "guest's nearest atoms' distances, Å": {"Si": [2.53, 2.54, 2.55, 2.56, 2.66, 2.68, 2.69, 2.7, 2.71, 2.87], "Nb": [3.21, 3.25, 3.26]}, "guest's Bader charge, e": 0.36, "guest's Bader volume, Å³": 11.7, "guest's moment, μB": 2.18, "relaxation volume, Å³": -11.7, "guest's moment in the other methods, μB": {"PBEsol": 0.0, "RPBE": 0.36, "optB86b-vdW": 0.0}, "atoms around the guest (x y z from it, Å)": "Si 1.18 -0.66 -2.14; Si -1.24 0.62 -2.12; Si -1.23 -0.57 2.16; Si 1.18 0.62 2.18; Si 2.33 1.29 0.02; Si -2.29 1.39 0.11; Si 2.34 -1.33 0.03; Si -0.10 2.69 0.08; Si -2.37 -1.32 0.01; Si -0.02 -2.87 0.02; Nb 1.18 2.05 -2.17; Nb -1.21 -2.09 -2.17; Nb 1.17 -2.09 2.22"}, "the highest saddle, in r²SCAN": {"on a hop in which": "an atom of Nb moves 3.28 Å", "guest's nearest atoms' distances, Å": {"Si": [2.43, 2.52, 2.53, 2.61, 2.61, 2.67, 2.69, 2.74, 2.87, 2.99], "Nb": [3.14]}, "guest's Bader charge, e": 0.44, "guest's Bader volume, Å³": 11.6, "guest's moment, μB": 2.55, "relaxation volume, Å³": -2.5, "guest's moment in the other methods, μB": {"PBEsol": 1.15, "RPBE": 1.78, "optB86b-vdW": 1.44}, "atoms around the guest (x y z from it, Å)": "Si -2.24 0.86 -0.38; Si 1.19 -0.53 -2.16; Si -1.33 -0.39 2.12; Si 1.19 0.74 2.20; Si 2.32 -1.20 0.03; Si -1.06 0.72 -2.34; Si 2.26 1.44 0.02; Si -0.06 -2.74 0.01; Si -2.48 -1.43 0.02; Si -0.17 2.99 0.02; Nb 1.11 -1.93 2.21; Nb -1.25 -1.97 -2.20; Nb 1.13 2.21 -2.19"}, "path": {"about": "Energies here are r²SCAN's with the quicker settings, over form A, which is the lowest with the final ones. These hops can be repeated without end, and each round advances the guest by 2.4 Å along [0 1 0] on average.", "forms": {"A": {"energy, eV": 0.0, "form": "The guest is on a site of Nb, 0.04 Å from its centre. Empty site: Nb (3.3 Å from the guest)."}, "B": {"energy, eV": 0.13, "form": "The guest is on a site of Nb, 0.03 Å from its centre. Empty site: Nb (4.8 Å from the guest)."}}, "hops": [{"from": "A", "to": "B", "in which": "an atom of Nb moves 3.28 Å", "top, eV": 4.76}, {"from": "B", "to": "B", "in which": "the guest moves 4.86 Å", "top, eV": 4.29}, {"from": "B", "to": "A", "in which": "an atom of Nb moves 3.28 Å", "top, eV": 4.76}, {"from": "A", "to": "A", "in which": "the guest moves 3.27 Å", "top, eV": 2.68}]}, "notes_on_the_results": {"doubts": ["A host atom's hop limits the path, and atoms can take wrong sites well under its top. Cycles with two host atoms on wrong sites weren't tried, so the barrier is an upper bound.", "The search stopped with hops still untried that might give a lower path."]}, "run_times": ["r²SCAN relaxation of the perfect supercell, in our DFT code (162 atoms): 75 s on 16 vCPUs (AMD EPYC).", "r²SCAN single points at the full cutoff, on the fine mesh with a search for lower electronic states, and on the coarse mesh, in our DFT code, 7 runs (161 to 162 atoms): 30 to 46 s each on one H100.", "single points in PBEsol, RPBE, optB86b-vdW, in our DFT code, 4 runs (161 to 162 atoms): 11 to 125 s each on one H100.", "relaxations of a reference crystal or molecule in each functional, in our DFT code, 8 runs (1 to 9 atoms): 6 to 70 s each on 8 vCPUs (AMD EPYC, AMD EPYC 9755).", "a search for forms and paths with the learned potential PET-OMat-S 1.0, which only proposes structures (161 atoms): 1,391 s on 8 vCPUs (Intel Xeon).", "a stretch of the search for the lowest path, which is many r²SCAN relaxations and elastic bands, in our DFT code (161 atoms): 2,097 s on one H100.", "a search for single sites' forms with the learned potential PET-OMat-S 1.0, which only proposes structures, 2 runs (161 to 162 atoms): 111 to 411 s each on 4 vCPUs (AMD EPYC).", "r²SCAN relaxations of one site, in our DFT code, 2 runs (161 to 162 atoms): 396 to 591 s each on 8 vCPUs (AMD EPYC, AMD EPYC 9755)."]}